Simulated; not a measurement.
{"formula": "TmAl3(BO3)4", "space_group": "R32", "property": "elastic stiffness", "method": {"name": "r²SCAN, from the stresses under strains of about 1% with the atoms relaxed, at 0 K", "program": "our DFT code", "known_error": "In our tests of r²SCAN on semiconductors and insulators without moments, the bulk modulus was typically 6% from the measured one (167 crystals), and the shear modulus 4%, mostly too high (57)."}, "notes": ["The constants are the independent ones, in Voigt's notation, with x along a and y in the plane of a and b.", "The first three moduli are a polycrystal's, as Hill's means of Reuss's and Voigt's bounds, and they give the sound speeds and the Debye temperature. The hydrostatic bulk modulus is a single crystal's, in the limit of zero pressure. The minimum conductivity is Cahill's estimate of what vibrations alone would carry in the same solid fully disordered, at high temperature, and isn't the crystal's.", "An elastically stable crystal can still have unstable vibrations.", "With 4f held in the core, any softening from those electrons' order or their response to a strain is left out. In our tests on 19 such crystals of trivalent lanthanides, eight of them elements, the bulk modulus was typically 4% from the measured one.", "The remaining notes are on the crystal's structure and ground state.", "Tm is calculated as trivalent, with its 4f electrons held in the core, so their moment and levels are left out. Its PAW file is pslibrary's, regenerated with an added f projector that was set by agreement with VASP.", "Tm's empty 4f level may really lie below the conduction band, and narrow the gap.", "The gap in r²SCAN is usually too narrow, unless a real 4f level lies inside it."], "values": {"bulk_modulus_GPa": 209, "shear_modulus_GPa": 94.7, "young_modulus_GPa": 247, "poisson_ratio": 0.3, "elastically_stable": true, "elastic_constants_GPa": {"C11": 430, "C12": 212, "C13": 97.8, "C33": 285, "C44": 75.9, "C14": 25.8}, "density_g_per_cm3": 4.53, "hydrostatic_bulk_modulus_GPa": 200, "bulk_modulus_bounds_GPa": [200, 218], "shear_modulus_bounds_GPa": [88.3, 101], "universal_anisotropy_index": 0.82, "bulk_over_shear_modulus": 2.2, "young_moduli_along_x_y_z_GPa": [297, 297, 255], "linear_compressibilities_along_x_y_z_per_TPa": [1.14, 1.14, 2.72], "longitudinal_sound_speed_km_per_s": 8.6, "transverse_sound_speed_km_per_s": 4.58, "mean_sound_speed_km_per_s": 5.11, "debye_temperature_K": 734, "minimum_lattice_thermal_conductivity_W_per_m_K": 2.3}, "structure": {"cell": {"a": 9.261, "c": 7.19}, "sites": [["Tm", "3a", 0, 0, 0], ["Al", "9d", 0.4445, 0, 0], ["B", "3b", 0, 0, 0.5], ["B", "9e", 0.5562, 0, 0.5], ["O", "9e", 0.1488, 0, 0.5], ["O", "9e", 0.408, 0, 0.5], ["O", "18f", 0.0327, 0.8173, 0.186]], "relaxed_in": "r²SCAN", "starting_structure": "a measured one from the Crystallography Open Database"}, "ground_state": {"method": "r²SCAN", "program": "our DFT code", "energy_above_hull_meV_per_atom": 0, "magnetic_order_without_4f_moments": "none"}, "run_times": {"this_property": ["Our DFT code, r²SCAN relaxation in a fixed cell for the elastic constants, 5 runs (20 atoms, 100 k-points): from 11 s (3 steps) to 22 s (5 steps) on 16 vCPUs (AMD EPYC), summing to 89 s."]}}